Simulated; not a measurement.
{"formula": "CoSn", "space_group": "P6/mmm", "property": "a calculation that gave no result", "of": {"calculation": "the phonons' Boltzmann equation", "settings": {"functional": "r2SCAN", "temperature": 300, "grain": 100}}, "method": {"name": "the phonons' Boltzmann equation, for the crystal as relaxed in r²SCAN", "program": "dft"}, "notes": ["The remaining notes are on the crystal's structure and ground state.", "r²SCAN puts the magnetic metals Cr, Fe and Co too low in energy beside many of their compounds, so one that has been made can seem unstable, most of all where that element is among its competing phases. r²SCAN puts grey tin, the reference for Sn, about 0.1 eV per atom too far below white tin, the metal (against the real difference in Mehl et al., arXiv:2010.07168). So a metal's formation energy can be about 0.1 eV too high for each Sn atom, as our fit to measured intermetallics also finds, with a wide scatter. That changes its energy above the hull only where elemental Sn is a competing phase.", "r²SCAN can give a metal moments that are too large, or that the real one lacks, and can choose the wrong order."], "caution": "The crystal's structure or ground state is in some doubt; see the notes after the results.", "structure": {"cell": {"a": 5.256, "c": 4.291}, "sites": [["Co", "3f", 0.5, 0, 0], ["Sn", "1a", 0, 0, 0], ["Sn", "2d", "1/3", "2/3", 0.5]], "relaxed_in": "r²SCAN", "starting_structure": "a calculated one from the Materials Project"}, "ground_state": {"method": "r²SCAN", "program": "dft", "energy_above_hull_meV_per_atom": 52, "magnetic_order": "antiferromagnetic"}, "notes_on_the_results": {"notes": ["The conductivity isn't settled, since in 1 of the first 2 pairs of displaced supercells the electrons settled with other magnetic moments than the crystal's at rest. The supercells have other k-points and another smearing than the ground state, which can change a metal's moments too.", "The remaining notes are on the crystal's structure and ground state.", "Learned potentials relaxed some other structures of this formula and put them higher, and DFT didn't calculate them, so one may still be lower.", "A non-collinear magnetic order, of which none was calculated, is likely to be lower.", "In its magnetic order, a distortion strains the crystal by up to 1.7% and shifts atoms by up to 0.02 Å, which is averaged out in the structure that is given."]}, "run_times": {"this_calculation": ["Drawing of randomly displaced supercells: 1 s on 4 vCPUs (AMD EPYC).", "r²SCAN single point, 4 runs (spin-polarised): from 58 s (36 atoms, 3×3×3 k-mesh) to 3.2 min (60 atoms, 18 k-points) on 16 vCPUs (AMD EPYC), summing to 8.3 min.", "Together these used 2.2 vCPU-hours."]}}